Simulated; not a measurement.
{"material": "amorphous SiO₂/largely crystalline HfO₂ with an oxide layer of 50% Al and 50% Ho, at 10.9×10¹⁴ cations/cm²", "family": "thinner and thicker dipole layers between amorphous silica and largely crystalline hafnia", "design": {"dopant": "Al", "codopant": "Ho", "share": 50, "cations": 12}, "added_cations_1e14_per_cm2": {"Al": 5.44, "Ho": 5.44}, "method": "Learned potentials made this structure. NEP89 quenched the two films, and PET-MAD relaxed them, and then, with every mass set to 25 u, melted the middle of the stack at 5000 K, held it at 3200 K for 4.5 ps, cooled it to 1400 K in 9 ps and then to 100 K, and relaxed it. r²SCAN in our DFT code at 500 eV (PAW, Γ point, dipole correction) then relaxed it for up to 12 steps, towards 0.12 eV/Å. Atoms tagged 0 stayed where the potentials put them, and those tagged 2 moved as one body. The undoped stacks' and crystalline oxides' values were calculated beforehand in our DFT code, with the same PAW files. A threshold shift is the vacuum step of a blank, which is the same stack with a layer of HfO₂, less this stack's. The learned potential is poor for open 4f shells, so it melted Y in place of Ho, and only the DFT relaxation tells the two apart. There Ho is trivalent, with its 4f electrons held in the core, so their levels are left out of the gap. The blank's layer has as many cations as this one. What HSE06 adds to the blank is taken from a blank with eight. No cell was tested for whether bonds still join the silica to the hafnia.", "check_against_measurements": "At this dose the method failed its check. With La, Al and Y, mean shifts from the blank were 0.37 V off, where predicting no shift gives 0.29, though the three came out in the measured order. From the stack with no layer, which wasn't the check's zero, they were 0.20 V off. The measured values were interpolated or scaled from other doses, and the other elements and quantities are unchecked at this one. Measured with Al alone, in other stacks: +40 mV for each 10¹⁴/cm² (Suarez-Segovia et al., IEEE Electron Device Letters), and +0.12 V for 0.56 nm of its oxide (Zheng et al., IEEE Transactions on Electron Devices, 2022). No measured shift was compared for Ho.", "limits": "There is no silicon channel, gate metal or fixed charge, and the layer was put at the interface by hand. The potentials have no explicit long-range electrostatics. PET-MAD's energies favour large dipoles more than r²SCAN's do, so it probably exaggerates differences between layers. The slab's free faces can set its gap. The melt's height is fixed by an assumed volume for each oxide, which the added thickness mostly repeats.", "note": "This is one small glass. Its step scatters from glass to glass by 0.6 to 1.2 V, depending on the layer, so only the mean of many is a prediction. A state's shares are as our DFT code divides it among the atoms, and another division would give other shares.", "caution": "Some of these results are doubtful; see the notes after them.", "zero_of_the_shifts": "The blank only adds HfO₂ to HfO₂, which should shift nothing, yet its vacuum step lies 0.41 ± 0.05 V from that of the stack with no layer, for an unknown cause. So the zero of these shifts is unsure by about that much, and those from the blank were mostly more negative than the measured ones. This layer's mean shift is negative from the blank and positive from the stack with no layer, so the calculation doesn't show which way it moves a threshold.", "threshold_shift_of_all_cells_V": {"mean": -0.282, "standard_error": 0.087, "cells": 128, "mean_from_the_stack_with_no_layer": 0.128}, "r2SCAN": {"vacuum_step_hafnia_less_silica_eV": -1.369, "slab_gap_eV": 4.174, "highest_filled_state_shares": {"O": 0.96, "Si": 0.0, "Hf": 0.04, "Ho": 0.0, "Al": 0.0}, "lowest_empty_state_shares": {"O": 0.41, "Si": 0.0, "Hf": 0.53, "Ho": 0.03, "Al": 0.02}, "threshold_shift_V": -0.435, "largest_force_left_eV_per_angstrom": 0.186, "dopants": {"Al": {"effective_coordination_number": 4.39, "oxygen_bond_angstrom": 1.806, "share_of_its_oxygens_on_Si": 0.1, "share_of_its_oxygens_on_Hf": 0.67}, "Ho": {"effective_coordination_number": 5.25, "oxygen_bond_angstrom": 2.245, "share_of_its_oxygens_on_Si": 0.44, "share_of_its_oxygens_on_Hf": 0.32}}, "Si_O_Si_bridges": 43, "oxygens_on_one_Si": 10, "O_O_bonds": 0}, "structure_from_the_learned_potentials": {"cell_angstrom": [10.5, 10.5, 30.0], "elements": "O O Si O O O O O O Si Si O Si Si Si O O O Si O O O Si O O O Si Si O O Si O O O Si O Si O O Si O O O O O Si O Si O Si Si O O Si Si Si O O O O O Si O O O O Si Si O O O O Hf Hf O Hf O O Hf O Hf O O Hf Hf O Hf O Hf O O O O O O Hf O O O O O Hf O Hf O O Hf Hf O O Hf O O O O O O O O O Hf O O O O Hf O O Hf Hf Hf O O Hf O Hf Hf O O O O O Hf O Ho O O O Ho Al O O Al Al Ho O O O Ho Al O O Al O Ho O O O Al O Ho O O O", "tags": "100001000111110101000100000111101001000111011101100111001001000100101010111212121111222121222211111122111121212122212122121122121111222222221122111111111111111111111111111111", "positions_angstrom": [[5.16, 4.417, 10.352], [2.27, 1.735, 8.57], [4.449, 5.534, 6.372], [8.019, 7.15, 5.379], [8.524, 3.012, 6.604], [0.031, 6.885, 10.757], [5.318, 6.712, 5.631], [0.569, 9.319, 8.82], [6.514, 10.289, 7.87], [2.655, 0.707, 9.747], [2.766, 6.618, 12.246], [6.105, 8.722, 10.204], [0.598, 1.186, 11.825], [3.842, 9.376, 13.154], [6.81, 8.898, 8.687], [5.606, 10.319, 15.555], [5.598, 1.404, 6.007], [8.346, 9.03, 9.289], [6.651, 0.181, 6.272], [6.735, 7.722, 7.577], [9.37, 0.597, 8.023], [3.115, 9.526, 14.624], [8.494, 4.187, 7.717], [1.124, 5.967, 8.495], [9.398, 8.479, 7.07], [2.342, 7.92, 7.348], [1.857, 1.486, 6.982], [9.937, 3.652, 10.375], [3.685, 1.584, 10.618], [2.883, 8.257, 12.462], [7.043, 0.507, 15.84], [7.057, 4.287, 8.417], [4.205, 3.201, 12.564], [2.818, 5.676, 6.278], [5.484, 4.293, 8.762], [1.477, 0.267, 10.808], [4.62, 2.615, 6.504], [8.17, 0.663, 5.835], [8.886, 5.684, 7.3], [6.646, 8.722, 11.783], [3.997, 0.452, 12.803], [4.248, 5.894, 12.534], [1.88, 10.378, 6.75], [5.343, 8.753, 12.882], [10.15, 2.128, 10.948], [1.115, 5.922, 10.093], [4.791, 5.529, 7.967], [3.408, 1.844, 12.196], [7.641, 9.96, 12.126], [1.972, 9.331, 7.983], [1.638, 6.504, 7.028], [8.95, 4.472, 11.325], [10.156, 0.291, 12.886], [5.023, 4.498, 11.958], [9.27, 1.555, 6.7], [6.573, 7.714, 5.958], [2.581, 6.34, 10.675], [0.367, 1.914, 6.423], [4.869, 4.063, 5.772], [8.046, 1.957, 12.968], [4.868, 2.918, 8.106], [9.285, 6.987, 6.418], [3.149, 9.836, 8.975], [6.393, 4.69, 12.75], [9.59, 3.572, 8.745], [6.321, 9.27, 5.485], [8.452, 0.453, 13.142], [9.541, 9.507, 8.326], [4.774, 7.363, 15.927], [3.066, 2.214, 6.185], [0.914, 4.348, 10.472], [0.346, 6.641, 6.027], [5.164, 2.427, 20.46], [8.53, 2.01, 20.489], [1.33, 8.988, 19.046], [3.305, 0.658, 23.083], [6.595, 6.088, 20.901], [8.554, 9.75, 22.605], [5.171, 7.387, 19.908], [6.803, 7.345, 24.618], [1.825, 1.96, 16.966], [5.458, 8.77, 18.27], [8.602, 5.392, 19.383], [6.726, 10.191, 19.127], [10.304, 5.906, 23.094], [3.3, 4.532, 24.568], [8.558, 3.241, 24.191], [7.378, 7.369, 15.825], [5.056, 8.493, 24.189], [5.214, 4.088, 18.96], [1.556, 7.022, 22.802], [5.053, 1.777, 22.798], [5.055, 7.024, 22.8], [3.302, 9.782, 24.551], [6.892, 8.559, 20.334], [8.51, 7.178, 20.387], [1.818, 1.966, 12.64], [3.414, 3.416, 20.764], [0.385, 0.593, 16.523], [6.436, 6.432, 18.439], [10.303, 7.344, 24.617], [3.305, 5.905, 23.095], [3.545, 8.626, 20.298], [1.658, 2.263, 20.666], [3.219, 0.907, 20.905], [10.363, 1.507, 21.116], [6.804, 5.908, 23.092], [3.154, 10.246, 19.176], [10.308, 2.092, 24.611], [8.712, 0.249, 19.481], [8.555, 8.496, 24.189], [3.837, 6.505, 18.416], [8.56, 4.5, 22.612], [1.559, 1.776, 22.792], [1.55, 9.748, 22.604], [6.738, 0.939, 20.913], [6.807, 9.788, 24.561], [10.364, 6.776, 21.109], [5.06, 9.749, 22.605], [10.309, 4.534, 24.569], [1.681, 7.463, 20.508], [3.304, 2.088, 24.618], [6.985, 3.378, 20.452], [9.47, 8.142, 18.983], [5.05, 4.498, 22.612], [5.054, 3.241, 24.193], [6.768, 2.126, 15.842], [6.805, 4.535, 24.563], [3.07, 4.744, 19.232], [10.204, 10.136, 18.239], [10.174, 4.476, 18.384], [3.219, 6.139, 20.876], [8.553, 7.025, 22.8], [10.306, 0.657, 23.085], [6.804, 2.094, 24.614], [1.555, 8.492, 24.189], [6.804, 0.659, 23.086], [3.307, 7.342, 24.62], [10.304, 9.786, 24.56], [8.556, 1.776, 22.798], [0.63, 3.602, 16.716], [9.182, 2.858, 18.818], [1.557, 3.241, 24.19], [1.555, 4.497, 22.609], [1.088, 5.384, 15.255], [10.126, 8.747, 16.788], [1.681, 5.989, 13.247], [1.127, 3.927, 19.669], [4.814, 3.478, 16.536], [8.971, 6.75, 15.531], [7.33, 7.358, 12.329], [10.054, 7.569, 14.377], [6.126, 7.534, 17.068], [3.375, 6.691, 16.702], [7.548, 3.579, 14.243], [3.09, 3.069, 18.069], [7.582, 10.46, 17.285], [1.415, 1.08, 18.943], [0.743, 9.232, 15.057], [3.938, 0.166, 15.737], [3.389, 1.884, 15.629], [1.221, 6.265, 18.877], [6.808, 4.928, 19.498], [3.04, 10.419, 17.212], [9.314, 6.327, 12.365], [9.955, 6.064, 16.9], [6.025, 4.765, 15.388], [5.038, 0.932, 19.033], [0.388, 7.429, 17.724], [8.177, 0.02, 14.713], [5.934, 6.549, 14.149], [1.755, 7.37, 16.38], [8.996, 5.251, 14.488], [3.105, 5.05, 16.116]]}, "structure_after_r2SCAN": {"cell_angstrom": [10.5, 10.5, 30.0], "elements": "O O Si O O O O O O Si Si O Si Si Si O O O Si O O O Si O O O Si Si O O Si O O O Si O Si O O Si O O O O O Si O Si O Si Si O O Si Si Si O O O O O Si O O O O Si Si O O O O Hf Hf O Hf O O Hf O Hf O O Hf Hf O Hf O Hf O O O O O O Hf O O O O O Hf O Hf O O Hf Hf O O Hf O O O O O O O O O Hf O O O O Hf O O Hf Hf Hf O O Hf O Hf Hf O O O O O Hf O Ho O O O Ho Al O O Al Al Ho O O O Ho Al O O Al O Ho O O O Al O Ho O O O", "tags": "100001000111110101000100000111101001000111011101100111001001000100101010111212121111222121222211111122111121212122212122121122121111222222221122111111111111111111111111111111", "positions_angstrom": [[5.202, 4.384, 10.332], [2.27, 1.735, 8.57], [4.449, 5.534, 6.372], [8.019, 7.15, 5.379], [8.524, 3.012, 6.604], [0.3, 6.885, 10.794], [5.318, 6.712, 5.631], [0.569, 9.319, 8.82], [6.514, 10.289, 7.87], [2.721, 0.72, 9.723], [3.04, 6.611, 12.101], [6.077, 8.764, 10.159], [0.722, 1.187, 11.771], [4.01, 9.368, 12.938], [6.81, 8.898, 8.687], [5.726, 10.318, 15.36], [5.598, 1.404, 6.007], [8.35, 9.011, 9.287], [6.651, 0.181, 6.272], [6.735, 7.722, 7.577], [9.37, 0.597, 8.023], [3.212, 9.504, 14.358], [8.494, 4.187, 7.717], [1.124, 5.967, 8.495], [9.398, 8.479, 7.07], [2.342, 7.92, 7.348], [1.857, 1.486, 6.982], [10.045, 3.636, 10.337], [3.752, 1.628, 10.558], [3.113, 8.26, 12.168], [7.186, 0.457, 15.62], [7.057, 4.287, 8.417], [4.287, 3.239, 12.543], [2.818, 5.676, 6.278], [5.484, 4.293, 8.762], [1.593, 0.23, 10.806], [4.62, 2.615, 6.504], [8.17, 0.663, 5.835], [8.886, 5.684, 7.3], [6.751, 8.768, 11.673], [4.189, 0.477, 12.687], [4.531, 5.953, 12.449], [1.88, 10.378, 6.75], [5.531, 8.802, 12.811], [10.277, 2.103, 10.878], [1.285, 5.869, 10.079], [4.791, 5.529, 7.967], [3.529, 1.871, 12.144], [7.769, 10.011, 11.93], [1.972, 9.331, 7.983], [1.638, 6.504, 7.028], [9.117, 4.457, 11.337], [10.284, 0.265, 12.8], [5.165, 4.492, 11.928], [9.27, 1.555, 6.7], [6.573, 7.714, 5.958], [2.807, 6.196, 10.566], [0.367, 1.914, 6.423], [4.869, 4.063, 5.772], [8.232, 1.99, 12.865], [4.868, 2.918, 8.106], [9.285, 6.987, 6.418], [3.149, 9.836, 8.975], [6.581, 4.592, 12.628], [9.59, 3.572, 8.745], [6.321, 9.27, 5.485], [8.577, 0.468, 12.977], [9.541, 9.507, 8.326], [4.986, 7.375, 15.644], [3.066, 2.214, 6.185], [1.042, 4.29, 10.406], [0.346, 6.641, 6.027], [5.29, 2.517, 20.046], [8.712, 2.138, 20.043], [1.47, 8.849, 18.492], [3.488, 0.726, 22.626], [6.769, 6.108, 20.505], [8.738, 9.818, 22.147], [5.267, 7.447, 19.688], [6.987, 7.413, 24.16], [1.946, 1.885, 16.627], [5.44, 8.939, 18.056], [8.73, 5.45, 18.898], [6.918, 10.246, 18.876], [10.488, 5.974, 22.637], [3.484, 4.6, 24.111], [8.741, 3.309, 23.734], [7.555, 7.615, 15.663], [5.239, 8.561, 23.731], [5.333, 4.188, 18.492], [1.739, 7.09, 22.345], [5.237, 1.844, 22.34], [5.238, 7.092, 22.342], [3.486, 9.85, 24.094], [7.037, 8.616, 20.036], [8.649, 7.212, 19.953], [1.935, 1.95, 12.606], [3.562, 3.502, 20.332], [0.501, 0.522, 16.114], [6.552, 6.626, 18.152], [10.486, 7.412, 24.16], [3.488, 5.973, 22.637], [3.616, 8.701, 20.036], [1.865, 2.276, 20.145], [3.463, 0.965, 20.437], [10.539, 1.709, 20.69], [6.987, 5.976, 22.634], [3.451, 10.242, 18.76], [10.492, 2.159, 24.154], [8.909, 0.347, 19.136], [8.738, 8.564, 23.732], [3.954, 6.729, 18.191], [8.743, 4.568, 22.154], [1.742, 1.844, 22.335], [1.734, 9.815, 22.147], [6.916, 1.051, 20.508], [6.99, 9.856, 24.103], [10.525, 6.821, 20.63], [5.243, 9.816, 22.148], [10.493, 4.602, 24.112], [1.881, 7.458, 20.068], [3.488, 2.156, 24.16], [7.114, 3.46, 19.954], [9.516, 8.265, 18.582], [5.234, 4.566, 22.155], [5.237, 3.309, 23.736], [6.953, 2.078, 15.675], [6.988, 4.602, 24.105], [3.201, 4.786, 18.709], [10.276, 10.092, 17.829], [10.323, 4.516, 17.951], [3.411, 6.146, 20.461], [8.737, 7.093, 22.343], [10.49, 0.724, 22.627], [6.988, 2.162, 24.156], [1.738, 8.559, 23.732], [6.988, 0.727, 22.629], [3.49, 7.41, 24.163], [10.487, 9.854, 24.102], [8.739, 1.844, 22.341], [0.813, 3.579, 16.306], [9.3, 2.91, 18.317], [1.741, 3.308, 23.733], [1.738, 4.564, 22.152], [1.43, 5.39, 15.102], [10.231, 8.625, 16.32], [2.031, 5.973, 13.165], [1.267, 3.931, 19.198], [5.018, 3.307, 16.35], [9.187, 7.08, 15.326], [7.44, 7.386, 12.112], [10.228, 7.623, 13.969], [6.251, 7.768, 16.821], [3.615, 6.777, 16.479], [7.728, 3.614, 14.142], [3.215, 2.84, 17.857], [7.777, 10.333, 17.01], [1.499, 0.939, 18.563], [0.895, 9.268, 14.641], [4.06, 0.199, 15.382], [3.524, 1.909, 15.287], [1.392, 6.222, 18.453], [6.932, 5.025, 19.044], [3.148, 10.451, 16.828], [9.364, 6.397, 12.216], [10.219, 6.091, 16.486], [6.096, 4.67, 15.221], [5.263, 1.026, 18.592], [0.709, 7.478, 17.326], [8.277, -0.05, 14.495], [6.337, 6.491, 14.046], [2.015, 7.384, 16.003], [8.648, 5.616, 14.279], [3.274, 5.031, 16.347]]}, "notes_on_the_results": {"known_limit": "Where our DFT code holds a lanthanide's 4f shell in the core, it uses pslibrary's PAW files with an added f projector. That projector was set by agreement with VASP, so a repeat in VASP isn't wholly independent. "}, "run_times": ["melt and quench of 2 cells with the learned potential PET-MAD, 64 runs (174 atoms): 2,247 to 5,195 s each on 4 vCPUs (AMD EPYC, Intel Xeon).", "r²SCAN relaxation in our DFT code, 128 runs (174 atoms): 154 to 872 s each on 16 vCPUs (AMD EPYC, Intel Xeon).", "HSE06 single point in our DFT code, 4 runs (174 atoms): 819 to 1,365 s each on 16 vCPUs (AMD EPYC, Intel Xeon)."]}